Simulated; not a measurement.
{"formula": "Sb3O4Cl", "space_group": "P2/c", "property": "large polarons", "method": {"name": "r²SCAN, by Fröhlich's model and Feynman's solution of it, from the band masses, the Born charges and the vibrations at Γ", "program": "dft", "known_error": "In our tests on six simple semiconductors and halides, the electrons' coupling lay within 20% of the value that follows from measurements in five (listed by Devreese, arXiv:cond-mat/0004497) and was half of it in CuCl (whose measured phonon we took from memory), and holes, edges of d or f bands and compounds of Pb, Bi or Po weren't tested."}, "notes": ["Spin–orbit coupling is left out. Where an edge is made of the levels of Sb, other than s levels, it can change that carrier's mass severalfold, and the other values change with the mass.", "Masses are in electron masses, at the polar phonons' energy from each band edge, and α is the Fröhlich coupling. The model leaves out short-range forces, which can trap a carrier whatever its α.", "Here k is in the reciprocal vectors of the cell that is given.", "The remaining notes are on the crystal's structure and ground state.", "The gap in r²SCAN is typically 20 to 30% too narrow, by our tests."], "structure": {"cell": {"a": 9.817, "b": 5.32, "c": 5.643, "beta": 95.22}, "sites": [["Sb", "2e", 0, 0.1796, 0.25], ["Sb", "4g", 0.2931, 0.2939, 0.6995], ["O", "4g", 0.1162, 0.0847, 0.6032], ["O", "4g", 0.2099, 0.4736, 0.9544], ["Cl", "2f", 0.5, 0.2979, 0.25]], "relaxed_in": "r²SCAN", "starting_structure": "a calculated one from the Materials Project"}, "values": {"electron_frohlich_coupling": 3.69, "electron_polaron_binding_meV": 138, "electron_polaron_mass_m_e": 2.1, "hole_frohlich_coupling": null, "hole_polaron_binding_meV": null, "hole_polaron_mass_m_e": null, "mean_longitudinal_polar_phonon_meV": 36}, "ground_state": {"method": "r²SCAN", "program": "dft", "energy_above_hull_meV_per_atom": 4, "magnetic_order": "none"}, "notes_on_the_results": {"notes": ["ε∞ is 4.74 and ε₀ is 48.3, and 1/ε∞ − 1/ε₀, as a mean over directions, is 0.180. The longitudinal polar modes that screen most lie between 11 and 86 meV. One mean stands for them only roughly.", "Electrons, at a point near k = (0.16, 0, −0.15): the conductivity mass is 0.91, and α uses ⟨√m⟩² = 0.93. Summed over the polar modes, α is 3.69, and with a mean phonon of 36 meV the length √(ħ/2mω) is 10.7 Å. The polaron is bound by 138 meV, and its mass is 2.1.", "Holes, at the zone-boundary point k = (0.5, 0.5, 0): the conductivity mass is 3.7, and α uses ⟨√m⟩² = 4.5. Summed over the polar modes, α is 8.14, and with a mean phonon of 36 meV the length √(ħ/2mω) is 4.9 Å. The polaron is bound by 354 meV, and its mass is 110. By direction and band, the masses run from about 3.4 to 18 or more, so one mass stands for them only roughly. The polaron's binding and mass are unsure, since so strongly coupled a carrier may well trap itself and hop, which a large polaron's model doesn't describe. None of these numbers for the holes counts as a value, since their band is so far from a parabola that the fitted conductivity mass may be far too light."]}, "run_times": {"this_property": ["r²SCAN DFPT Γ-point phonons, permittivity and Born charges with their ground state (16 atoms, 36 k-points, further k-points of its own for the field's response): 39 s on 16 vCPUs (AMD EPYC).", "r²SCAN DFPT Γ-point phonons with their ground state (16 atoms, 120 k-points): 58 s on 16 vCPUs (AMD EPYC).", "r²SCAN single point with band energies, 2 runs (16 atoms, 36 k-points): 12 s (bands at 197 k-points) and 14 s (bands at 105 k-points) on 16 vCPUs (AMD EPYC).", "r²SCAN single point with band energies (16 atoms, 36 k-points, bands at 1 k-point): 10 s on 4 vCPUs (AMD EPYC).", "Together these used 33 vCPU-minutes."]}}